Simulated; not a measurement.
{"formula": "ZnS", "space_group": "P3m1", "property": "relaxed structure and formation energy", "method": {"name": "r²SCAN", "program": "dft", "known_error": "On compounds other than oxides and halides in our tests, it missed measured formation enthalpies by 0.06 eV per atom and volumes by 1.6% on average. Its competing phases and elements may have used one too. Put on one zero, their energies agreed within 0.13 meV per atom in nine of ten, but about one magnetic run in fifty ended in another state."}, "notes": ["A learned potential took the relaxation's first steps, and DFT finished it. No distortion of lower symmetry was looked for, except any that an order of spins or orbitals brings, so the crystal may be unstable against one.", "The hull is built from a list of measured and predicted phases of these elements, in the same method. Most of those were relaxed by a learned potential and then loosely by DFT, which in a few left the potential's cell as it was.", "A label such as Zn1 counts that element's sites, in the structure's order.", "The formation energy is relative to hcp Zn and orthorhombic S₈.", "The gap in r²SCAN is typically 20 to 30% too narrow, by our tests."], "structure": {"cell": {"a": 3.809, "c": 49.843}, "sites": [["Zn", "1a", 0, 0, 0], ["Zn", "1a", 0, 0, 0.125], ["Zn", "1a", 0, 0, 0.2501], ["Zn", "1a", 0, 0, 0.3751], ["Zn", "1a", 0, 0, 0.625], ["Zn", "1a", 0, 0, 0.7501], ["Zn", "1b", "1/3", "2/3", 0.0625], ["Zn", "1b", "1/3", "2/3", 0.3126], ["Zn", "1b", "1/3", "2/3", 0.5001], ["Zn", "1b", "1/3", "2/3", 0.6876], ["Zn", "1b", "1/3", "2/3", 0.8751], ["Zn", "1c", "2/3", "1/3", 0.1876], ["Zn", "1c", "2/3", "1/3", 0.4376], ["Zn", "1c", "2/3", "1/3", 0.5626], ["Zn", "1c", "2/3", "1/3", 0.8125], ["Zn", "1c", "2/3", "1/3", 0.9376], ["S", "1a", 0, 0, 0.0782], ["S", "1a", 0, 0, 0.2033], ["S", "1a", 0, 0, 0.3283], ["S", "1a", 0, 0, 0.5782], ["S", "1a", 0, 0, 0.7033], ["S", "1a", 0, 0, 0.9532], ["S", "1b", "1/3", "2/3", 0.0156], ["S", "1b", "1/3", "2/3", 0.2657], ["S", "1b", "1/3", "2/3", 0.4532], ["S", "1b", "1/3", "2/3", 0.6407], ["S", "1b", "1/3", "2/3", 0.8282], ["S", "1c", "2/3", "1/3", 0.1407], ["S", "1c", "2/3", "1/3", 0.3908], ["S", "1c", "2/3", "1/3", 0.5158], ["S", "1c", "2/3", "1/3", 0.7657], ["S", "1c", "2/3", "1/3", 0.8908]], "relaxed_in": "r²SCAN", "before_relaxation": {"source": "a calculated one from the Materials Project", "space_group": "P3m1", "cell": {"a": 3.807, "c": 49.845}, "sites": [["Zn", "1a", 0, 0, 0], ["Zn", "1a", 0, 0, 0.1249], ["Zn", "1a", 0, 0, 0.25], ["Zn", "1a", 0, 0, 0.375], ["Zn", "1a", 0, 0, 0.625], ["Zn", "1a", 0, 0, 0.75], ["Zn", "1b", "1/3", "2/3", 0.0625], ["Zn", "1b", "1/3", "2/3", 0.3125], ["Zn", "1b", "1/3", "2/3", 0.5], ["Zn", "1b", "1/3", "2/3", 0.6875], ["Zn", "1b", "1/3", "2/3", 0.875], ["Zn", "1c", "2/3", "1/3", 0.1874], ["Zn", "1c", "2/3", "1/3", 0.4375], ["Zn", "1c", "2/3", "1/3", 0.5626], ["Zn", "1c", "2/3", "1/3", 0.8125], ["Zn", "1c", "2/3", "1/3", 0.9375], ["S", "1a", 0, 0, 0.0781], ["S", "1a", 0, 0, 0.2032], ["S", "1a", 0, 0, 0.3282], ["S", "1a", 0, 0, 0.5782], ["S", "1a", 0, 0, 0.7032], ["S", "1a", 0, 0, 0.9532], ["S", "1b", "1/3", "2/3", 0.0156], ["S", "1b", "1/3", "2/3", 0.2656], ["S", "1b", "1/3", "2/3", 0.4531], ["S", "1b", "1/3", "2/3", 0.6406], ["S", "1b", "1/3", "2/3", 0.8281], ["S", "1c", "2/3", "1/3", 0.1405], ["S", "1c", "2/3", "1/3", 0.3907], ["S", "1c", "2/3", "1/3", 0.5158], ["S", "1c", "2/3", "1/3", 0.7657], ["S", "1c", "2/3", "1/3", 0.8907]]}}, "values": {"formation_energy_eV_per_atom": -0.981, "energy_above_hull_meV_per_atom": 0, "cohesive_energy_eV_per_atom": 3.19, "band_gap_eV": 2.73, "gap_is_direct": true, "least_direct_gap_eV": 2.73, "density_g_per_cm3": 4.13, "volume_Å3_per_atom": 19.57, "magnetic_order": "none", "dimensions_of_bonding": 3, "is_polar": true, "nearest_neighbours_Å": {"Zn–S": 2.33}, "neighbours": {"Zn1, Zn2, Zn3, Zn4, Zn5, Zn6, Zn7, Zn8, Zn9, Zn10, Zn11, Zn12, Zn13, Zn14, Zn15 and Zn16": "4 S at 2.33 to 2.34 Å [ZnS₄ tetrahedron]", "S1, S2, S3, S4, S5, S6, S7, S8, S9, S10, S11, S12, S13, S14, S15 and S16": "4 Zn at 2.33 to 2.34 Å"}, "shortest_distances_of_other_pairs_Å": {"Zn–Zn": 3.81}, "lowest_mixture_of_other_formulas": [{"formula": "ZnS2", "space_group": "Pa-3", "share_of_atoms": 0.75, "formation_energy_eV_per_atom": -0.51, "structure_is_from": "the Materials Project"}, {"formula": "Zn", "share_of_atoms": 0.25}], "energy_above_that_mixture_meV_per_atom": -598}, "measured": ["Measured on ZnS (phase not stated): band gap 3.7 eV (298 K).", "Measured on ZnS (cubic, F-43m): band gap 3.67 eV (298 K).", "Measured on ZnS (phase not stated): band gap 3.68 eV (bulk, approximate value).", "Measured on ZnS (sphalerite, F-43m): band gap 3.6 eV (at Γ).", "Measured on ZnS (zincblende, F-43m): band gap 3.8 eV (direct).", "Measured on ZnS (β, F-43m): band gap 3.6 eV (0 K).", "Measured on ZnS (phase not stated): cohesive energy 615.51 kJ/mol (standard enthalpy of atomisation at 298 K).", "Measured on ZnS (phase not stated): cohesive energy 602 kJ/mol (heats of formation).", "Measured on ZnS (phase not stated): cohesive energy 3.18 eV per atom (printed per chemical bond, four bonds per atom pair).", "Measured on ZnS (phase not stated): density 4 g/cm³ (pigment).", "Measured on ZnS (phase not stated): density 4.04 g/cm³.", "Measured on ZnS (wurtzite 2H, P63mc): density 4.089 g/cm³ (X-ray density).", "Measured on ZnS (F-43m): formation enthalpy -206.1 kJ/mol.", "Measured on ZnS (zinc blende, F-43m): formation enthalpy -1.07 eV/atom (298 K).", "Measured on ZnS (F-43m): formation enthalpy -205.98 kJ/mol (298 K, more stable of two crystalline forms).", "Measured on ZnS (10-layer polytype, P63mc): volume 19.76 Å³/atom (diffraction).", "Measured on ZnS (4-layer polytype, P63mc): volume 19.81 Å³/atom (diffraction)."], "notes_on_the_results": {"notes": ["Through its 4 S, each Zn shares corners with 12 Zn (Zn–S–Zn 109 to 110°).", "Another structure of this formula, a measured one (COD 9000107) in space group F-43m, lies 1 meV per atom below the crystal, which counts as a tie, and has nearly the same volume.", "No moments survive from a start with parallel spins.", "The band gap is direct, at Γ."]}, "run_times": {"relaxation_and_ground_state": ["The learned potential PET-MAD, first guess at the structure, which DFT may not use (32 atoms): 13 s on 4 vCPUs (AMD EPYC).", "r²SCAN single point, 2 runs (32 atoms): 21 s (100 k-points) and 24 s (36 k-points, spin-polarised) on 16 vCPUs (AMD EPYC).", "r²SCAN relaxation (32 atoms, 36 k-points, 4 steps): 18 s on 16 vCPUs (AMD EPYC).", "r²SCAN single point with band energies, 2 runs (32 atoms, 36 k-points): 15 s (bands at 8 k-points) and 27 s (bands at 28 k-points) on 16 vCPUs (AMD EPYC).", "Together these used 29 vCPU-minutes."]}}